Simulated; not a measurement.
{"formula": "CdGa4As4Se", "space_group": "R3m", "property": "surface energy and band edges", "of": {"face": "(0 1 -1 20)", "terminations": ["CdGa4As4Se, with CdGa4As4Se at 2.05 Å beneath it as cut", "CdGa4As4Se, with CdGa4As4Se at 2.05 Å beneath it as cut"]}, "method": {"name": "r²SCAN on a slab, with HSE06 for the band edges that are marked so", "program": "dft", "known_error": "In our tests on ten faces, ionisation energies were on average 0.4 eV off in HSE06 and 0.8 in r²SCAN, and up to 1.1 and 1.7 too low (MgO), and seven faces' affinities 0.3 and 0.4 eV off on average, and up to 0.9 and 1.2; the surface energy is untested."}, "notes": ["The cut breaks 6.0 Ga–As (2.46 to 2.47 Å), 0.9 Cd–As (2.59 Å), 0.9 Cd–Se (2.64 Å) and 0.9 Ga–Se (2.43 Å) bonds per nm², for the two new faces together.", "The slab's two sides end in the same planes, but their atoms may lie differently, so its energy and stress are their means, and any pair of numbers has one for each.", "The slab is bare and stoichiometric. A learned potential (PET-OMat) chose its cut and starting positions, from which r²SCAN relaxed it, with its middle held. A reconstruction may have been missed."], "structure": {"cell": {"a": 4.042, "c": 50.452}, "sites": [["Cd", "3a", 0, 0, 0], ["Ga", "3a", 0, 0, 0.1964], ["Ga", "3a", 0, 0, 0.4004], ["Ga", "3a", 0, 0, 0.5941], ["Ga", "3a", 0, 0, 0.7984], ["As", "3a", 0, 0, 0.0513], ["As", "3a", 0, 0, 0.2453], ["As", "3a", 0, 0, 0.4493], ["As", "3a", 0, 0, 0.8473], ["Se", "3a", 0, 0, 0.6422]], "relaxed_in": "r²SCAN", "starting_structure": "a calculated one from the Materials Project", "slab": {"atoms": 90, "thickness_A": 18.4, "surface_cell": {"a": 4.04, "b": 28.77, "gamma": 90.0}}}, "values": {"mean_surface_energy_J_per_m2": 0.62, "ionisation_energy_eV": [5.25, 5.16], "electron_affinity_eV": [4.51, 4.41], "ionisation_energy_hse06_eV": [5.42, 5.34], "electron_affinity_hse06_eV": [4.31, 4.23], "mean_tensile_surface_stress_averaged_over_directions_N_per_m": 0.4, "outer_atoms_move_out_from_slab_middle_A": [{"Se": 0.37, "Ga": {"least": -0.6, "greatest": -0.48}, "As": 0.17, "Cd": -0.15}, {"Se": 0.35, "Ga": {"least": -0.51, "greatest": -0.41}, "As": 0.21, "Cd": -0.59}]}, "ground_state": {"method": "r²SCAN", "program": "dft", "energy_above_hull_meV_per_atom": 24, "magnetic_order": "none"}, "notes_on_the_results": {"notes": ["The remaining notes are on the crystal's structure and ground state.", "At its size, the gap in r²SCAN is typically 20 to 40% too narrow, by our tests, and can be under half the real one."]}, "run_times": {"this_property": ["The learned potential PET-OMat, first guess at the structure, which DFT may not use (10 atoms): 10 s on 4 vCPUs (Intel Xeon).", "The learned potential PET-OMat, screening and relaxations of candidate slabs, 5 runs (at most 128 atoms): from 37 s (1 face) to 5.0 min (14 faces) on 16 vCPUs (AMD EPYC), summing to 9.4 min.", "r²SCAN relaxation in a fixed cell, 5 runs (cell with vacuum): from 2.5 min (60 atoms, 8 k-points, 4 steps) to 10 min (120 atoms, 6 k-points, 8 steps) on 16 vCPUs (Intel Xeon), summing to 27 min.", "r²SCAN relaxation in a fixed cell (60 atoms, 6 k-points, cell with vacuum, 4 steps): 3.9 min on 4 vCPUs (Intel Xeon 6975P-C).", "r²SCAN single point, 8 runs: from 51 s (10 atoms, 136 k-points) to 11 min (90 atoms, 7 k-points, cell with vacuum) on 4 vCPUs, summing to 33 min.", "r²SCAN single point, 22 runs: from 14 s (60 atoms, 3 k-points, cell with vacuum) to 14 min (100 atoms, 28 k-points, cell with vacuum) on 16 vCPUs, summing to 70 min.", "r²SCAN single point with band energies, 3 runs (cell with vacuum): from 5.2 min (90 atoms, 7 k-points, bands at 15 k-points) to 7.9 min (90 atoms, 8 k-points, bands at 17 k-points) on 16 vCPUs, summing to 19 min.", "r²SCAN single point with band energies (10 atoms, 100 k-points, bands at 1 k-point): 29 s on 4 vCPUs (AMD EPYC 7R43).", "HSE06 single point with band energies (10 atoms, 100 k-points, bands at 1 k-point): 25 s on 16 vCPUs (AMD EPYC).", "HSE06 single point, 3 runs (cell with vacuum): from 2.3 min (60 atoms, 3 k-points) to 5.4 min (60 atoms, 4 k-points) on 16 vCPUs, summing to 12 min.", "Together these used 39 vCPU-hours.", "These runs were for 8 cuts of its faces together."]}}